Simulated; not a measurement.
{"title": "Dissociative adsorption, on bare α-quartz SiO₂(0001), closed by siloxane bridges: NH₃ dissociates at a bond to H", "sort": "dissociative adsorption", "process": "Steps of this sort occur in chemical vapour and atomic layer deposition. These molecules and this surface are one of many combinations that were calculated for comparison, and need not be a working process.", "equation": "NH₃ → NH₂* + H*", "notation": "A star marks what is bound to the surface.", "surface": "bare α-quartz SiO₂(0001), closed by siloxane bridges", "molecules": ["NH₃, ammonia"], "series": [{"series": "on several surfaces: NH₃ dissociates at a bond to H", "what_changes": "the surface", "here": "bare α-quartz SiO₂(0001), closed by siloxane bridges"}, {"series": "on bare α-quartz SiO₂(0001), closed by siloxane bridges: HY dissociates at a bond to H", "what_changes": "the molecule HY", "here": "NH₃"}], "method": {"slab": "The slab was cut from the bulk crystal, with five planes of Si. Its lowest layers are held at the bulk's places, and their cut bonds are capped with OH. Its top was annealed with the learned potential PET-MAD-S 1.6, and r²SCAN+rVV10 then chose among several forms. The cell has r²SCAN+rVV10's own lattice constants. Its highest filled level lies at its back. For this record DFT relaxed all but the 56 held atoms of the slab's 126 (Si₃₅H₁₄O₇₇), in a periodic cell of 12.88 by 12.88 Å at 120° (1.44 nm²) that is 25 Å high. Any DFT that went into making the slab beforehand, as for its lattice constants, was done in our DFT code, another plane-wave PAW code.", "dft": "Plane-wave PAW DFT in VASP 6.6.1, with a cutoff of 500 eV, the Γ point alone, Gaussian smearing of 0.01 eV and a dipole correction. Each gas is one molecule in a box, at the same cutoff. The PAW datasets are VASP's H_GW, N_GW_new, O_GW_new and Si, whose projectors are applied in real space on slabs. Structures were converged on r²SCAN+rVV10's own forces, to 0.03 eV/Å unless a doubt says otherwise, by our optimiser, in which a learned potential only chooses the next point. Each energy is then a single point from a fresh start, with its total moment held at a whole number. Where a closed shell on a slab had orbitals that polarise easily, or a narrow gap, a start with opposed moments was tried too, and a triplet if that won, if the gap was narrow or, in r²SCAN+rVV10, if one atom had filled and empty levels close together. A molecule with a small gap was tried at other total moments. Other methods began from r²SCAN+rVV10's moments, and on a slab kept an open shell's total. The lowest state is given, and that search can miss a lower one. The values in HSE06-D3(BJ), rev-vdW-DF2 and RPBE are such single points on r²SCAN+rVV10's structures, and not those methods' own minima or saddles. RPBE has no dispersion term, so can put a state that dispersion binds, as it does a large adsorbed molecule, far too high. Short launches in RPBE start each run, seed its spins, and print the charges of r²SCAN+rVV10's orbitals, which they then hold still. Their energies and forces, of which VASP can warn, aren't used.", "search": "Paths were searched with the potential PET-MAD (PET-MAD-S 1.6, learned from r²SCAN without spin), with D3(BJ) added. From 2 choices of reacting atoms it relaxed 190 poses with the bonds half made, tried to climb from 5 of them to saddles, and drove the bonds from 20 other starts, and found 21 paths, repeats included. A second learned potential made 67 further searches for saddles and relaxed 200 poses of the adsorbed gas. One of the lowest paths was then tried in DFT. Each saddle has a negative curvature in DFT, and was followed down on both sides. A lower path, or another reaction altogether, may exist. Any barrier between the gas and the path's start wasn't searched for in DFT.", "clusters": "A value “on a cluster” is the slab's in HSE06-D3(BJ), plus the named method's less HSE06-D3(BJ)'s on H9NO7Si3, which is cut from each structure around the reacting atoms, with H on its 6 cut bonds. A gas is its own cluster. Those runs are PySCF's, all-electron and scalar-relativistic (X2C), with density fitting and no counterpoise correction. The functionals are in x2c-TZVPPall with added diffuse functions, and the VV10 and rVV10 terms are evaluated on densities that were converged without them. CCSD(T) is on restricted Hartree–Fock orbitals in x2c-TZVPPall, with a frozen core, and without the empty natural orbitals that MP2 and HSE06 hardly fill. MP2 adds those orbitals and the step to x2c-QZVPPall with diffuse functions, without extrapolating. Whatever the cluster leaves out, such as most of a molecule's binding by dispersion, stays the hybrid's. As a test of the cut, the change from r²SCAN+rVV10 to HSE06-D3(BJ) in the barrier differs by 0.01 eV between cluster and slab, or 0% of that value. In six other cases, ωB97M-V's values on a cluster lay a mean 0.07 eV (6%) from its values on the whole slab in our DFT code, mostly binding more, and 0.19 eV (25%) for one adsorption.", "zero_point_terms": "They are harmonic, from the vibrations of 10 atoms at and around the reacting bonds, with all the others held. Each is for r²SCAN+rVV10's own states, and needn't suit a method whose value is between others. DFT's are from central differences of 0.03 Å, which soften the turning of an X–H, so that a free H₂'s or HF's reads up to about 200i cm⁻¹. "}, "known_errors": ["This sort of step missed our check against measurements. Against 2 measured activation energies of water's and methanol's sticking on Si(001), with zero-point terms added, r²SCAN+rVV10 was off by 0.45 eV on average (123% of their mean size), and too low in each. On the same structures the error was 0.27 eV (74%) in HSE06-D3(BJ), 0.33 eV (92%) in rev-vdW-DF2, 0.15 eV (40%) in RPBE. An apparent activation energy of sticking is only a rough measure of the saddle's energy from the gas. No precursor was checked. These checks, and any counts of repeated searches, are from calculations in our DFT code, another code. On our DFT code's structures for 81 cases, VASP's barriers and energies differed from that code's by a mean 0.016 eV in r²SCAN+rVV10 (1.4% of their mean size), by 0.009 eV or less in HSE06-D3(BJ) and RPBE (under 1%), and by 0.031 eV in rev-vdW-DF2 (3%). In the 38 quickest of 64 cases that were repeated whole, r²SCAN+rVV10's values differed by a median 0.013 eV (1%). But three of those searches ended with another path or site, and had values up to fourfold, or 1.5 eV, apart.", "In 97 random steps of this kind, searched with one potential, a second search with twice the tries found a path more than 0.1 eV lower, or one with no barrier, in 16, where barriers averaged 0.9 eV. Three slower ones hadn't ended, and neither search can find a mechanism that wasn't among its routes.", "In our DFT code, a finer k-mesh moved barriers and reaction energies by under 0.01 eV on average (under 1%), and by 0.17 eV at most.", "Energies are electronic ones, extrapolated to no smearing, with no zero-point, thermal or entropy terms and no spin–orbit coupling. They hold for this slab and coverage, and the slab's size wasn't varied for this case."], "doubts": ["This face is a dense and perfect network, which holds both Si atoms of an opened bridge close together. So a high energy here is probably mostly strain, and says little about an amorphous film's siloxane bridges.", "Some of these results are doubtful; see the notes after them."], "reacting_bonds": {"site_and_mechanism": "with the molecule's H brought to an O atom bonded to two Si, and its N to a Si atom bonded to four O, across the bond between those", "bonds_to_form": ["H128–O81", "N127–Si69"], "bonds_to_break": ["H128–N127", "O81–Si69"]}, "outcome": "Two saddles were found on the path.", "values": [{"quantity": "barrier", "definition": "The energy of saddle 1 less that of intermediate 1. It's the path's largest rise from a minimum to a later saddle. In CCSD(T) on a cluster, rev-vdW-DF2 and RPBE, another of the path's saddles or minima gives a larger value, which is the one given.", "eV": {"r²SCAN+rVV10": 2.27, "CCSD(T) on a cluster": 2.37, "HSE06-D3(BJ)": 2.28, "rev-vdW-DF2": 2.22, "ωB97M-V on a cluster": 2.26}, "zero_point_term_to_add_eV": {"r²SCAN+rVV10": -0.06}}, {"quantity": "saddle's energy from the gas", "definition": "The energy of saddle 1 less that of the reactants apart. It's negative where the saddle lies below the gas's level. In CCSD(T) on a cluster, rev-vdW-DF2 and RPBE, another of the path's saddles or minima gives a larger value, which is the one given.", "eV": {"r²SCAN+rVV10": 2.06, "CCSD(T) on a cluster": 2.22, "HSE06-D3(BJ)": 2.1, "rev-vdW-DF2": 2.01, "ωB97M-V on a cluster": 2.07}, "zero_point_term_to_add_eV": {"r²SCAN+rVV10": 0.06}}, {"quantity": "reverse barrier", "definition": "The energy of saddle 1 less that of the path's end. It's the largest such rise on the way back from the path's end. In CCSD(T) on a cluster, rev-vdW-DF2 and RPBE, another of the path's saddles or minima gives a larger value, which is the one given.", "eV": {"r²SCAN+rVV10": 0.39, "CCSD(T) on a cluster": 0.38, "HSE06-D3(BJ)": 0.38, "rev-vdW-DF2": 0.39, "RPBE": 0.35, "ωB97M-V on a cluster": 0.36}, "agreement": "The slab's 3 methods with dispersion span 0.01 eV, or 3% of r²SCAN+rVV10's value.", "zero_point_term_to_add_eV": {"r²SCAN+rVV10": -0.08}}, {"quantity": "largest rise", "definition": "Each method's own largest rise from one state to a later one, between the reactants and the products, among the states that it calculated. In r²SCAN+rVV10 it's from intermediate 1 to saddle 1.", "eV": {"r²SCAN+rVV10": 2.27, "CCSD(T) on a cluster": 2.37, "HSE06-D3(BJ)": 2.28, "rev-vdW-DF2": 2.22, "ωB97M-V on a cluster": 2.26}, "zero_point_term_to_add_eV": {"r²SCAN+rVV10": -0.06}}, {"quantity": "adsorption energy", "definition": "The energy of intermediate 1 less that of the reactants apart. It's negative where the gas binds, before it reacts. Only places near the reacting sites were searched.", "eV": {"r²SCAN+rVV10": -0.22, "CCSD(T) on a cluster": -0.14, "HSE06-D3(BJ)": -0.18, "rev-vdW-DF2": -0.21, "RPBE": 0.25, "ωB97M-V on a cluster": -0.2}, "agreement": "The slab's 3 methods with dispersion agree on the sign, and span 0.04 eV, or 18% of r²SCAN+rVV10's value. RPBE, without dispersion, has the opposite sign to r²SCAN+rVV10.", "zero_point_term_to_add_eV": {"r²SCAN+rVV10": 0.12}}, {"quantity": "reaction energy", "definition": "The energy of the path's end less that of the reactants apart. It's negative where the step releases energy. The product is the minimum in which this path ends, and may not be the lowest.", "eV": {"r²SCAN+rVV10": 1.67, "CCSD(T) on a cluster": 1.85, "HSE06-D3(BJ)": 1.72, "rev-vdW-DF2": 1.62, "RPBE": 2.57, "ωB97M-V on a cluster": 1.7}, "agreement": "The slab's 3 methods with dispersion agree on the sign, and span 0.10 eV, or 6% of r²SCAN+rVV10's value. RPBE, without dispersion, has the same sign as r²SCAN+rVV10.", "zero_point_term_to_add_eV": {"r²SCAN+rVV10": 0.14}}, {"quantity": "reaction energy to the lowest product found", "definition": "The same equation's energy, to the lowest product of a separate search over sites and conformers, which was built by rule and relaxed by DFT. No path to that product was calculated. This case's series take this value. Its route or site, before it relaxed: with the molecule's N on a top Si that has turned outwards, and its H on the O that lay beneath that Si. In it O56 is bonded to H128 and Si49; Si91 is bonded to O126, O84, O76 and N127; N127 is bonded to H130, H129 and Si91; H128 is bonded to O56.", "eV": {"r²SCAN+rVV10": -0.61, "HSE06-D3(BJ)": -0.56, "rev-vdW-DF2": -0.64, "RPBE": -0.4}, "agreement": "The slab's 3 methods with dispersion agree on the sign, and span 0.08 eV, or 13% of r²SCAN+rVV10's value. RPBE, without dispersion, has the same sign as r²SCAN+rVV10."}], "rate_constants": {"about": "log₁₀ of rates in s⁻¹ over one saddle at one site, by harmonic transition-state theory. Each takes its method's energies, and r²SCAN+rVV10's quantum vibrations of the atoms that the zero-point terms cover, with those under 50 cm⁻¹ raised to that. The spread is that of the methods with dispersion. It isn't the whole error, since tunnelling, other paths, anharmonic motion and the other atoms' entropy are left out. None is given where a barrier is too low for the theory, or from a molecule that the method binds by under 3kT. They haven't been checked against measurements, and aren't rates of growth or etching.", "tables": [{"of": "From the gas over saddle 1. It's for a free site and an ideal gas at 1 Torr, and holds while adsorbed molecules mostly desorb again. None is given where they would mostly fill the site. In rev-vdW-DF2 and RPBE another saddle or minimum gives a larger rise, so there the step is probably slower.", "rates": [{"celsius": 100, "log10_per_second": {"r²SCAN+rVV10": -26.3, "CCSD(T) on a cluster": -28.2, "HSE06-D3(BJ)": -26.9, "rev-vdW-DF2": -25.1, "RPBE": -33.7, "ωB97M-V on a cluster": -26.5}, "spread_in_decades": 3.1}, {"celsius": 200, "log10_per_second": {"r²SCAN+rVV10": -20.3, "CCSD(T) on a cluster": -21.8, "HSE06-D3(BJ)": -20.8, "rev-vdW-DF2": -19.4, "RPBE": -26.2, "ωB97M-V on a cluster": -20.4}, "spread_in_decades": 2.4}, {"celsius": 300, "log10_per_second": {"r²SCAN+rVV10": -16.4, "CCSD(T) on a cluster": -17.6, "HSE06-D3(BJ)": -16.8, "rev-vdW-DF2": -15.6, "RPBE": -21.2, "ωB97M-V on a cluster": -16.5}, "spread_in_decades": 2.0}, {"celsius": 400, "log10_per_second": {"r²SCAN+rVV10": -13.6, "CCSD(T) on a cluster": -14.6, "HSE06-D3(BJ)": -13.9, "rev-vdW-DF2": -12.9, "RPBE": -17.7, "ωB97M-V on a cluster": -13.6}, "spread_in_decades": 1.7}]}, {"of": "From intermediate 1 over saddle 1. The molecule can desorb instead, so this doesn't rank gases by how readily they react. In rev-vdW-DF2 and RPBE another saddle or minimum gives a larger rise, so there the step is probably slower.", "rates": [{"celsius": 100, "log10_per_second": {"r²SCAN+rVV10": -17.5, "CCSD(T) on a cluster": null, "HSE06-D3(BJ)": null, "rev-vdW-DF2": null, "RPBE": null, "ωB97M-V on a cluster": null}}]}, {"of": "Backwards from the path's end over saddle 1. In rev-vdW-DF2 and RPBE another saddle or minimum gives a larger rise, so there the step is probably slower.", "rates": [{"celsius": 100, "log10_per_second": {"r²SCAN+rVV10": 9.0, "CCSD(T) on a cluster": 9.6, "HSE06-D3(BJ)": 9.2, "rev-vdW-DF2": 9.6, "RPBE": null, "ωB97M-V on a cluster": 9.4}, "spread_in_decades": 0.6}, {"celsius": 200, "log10_per_second": {"r²SCAN+rVV10": 10.0, "CCSD(T) on a cluster": 10.4, "HSE06-D3(BJ)": 10.2, "rev-vdW-DF2": 10.5, "RPBE": null, "ωB97M-V on a cluster": 10.3}, "spread_in_decades": 0.5}, {"celsius": 300, "log10_per_second": {"r²SCAN+rVV10": 10.7, "CCSD(T) on a cluster": 11.0, "HSE06-D3(BJ)": 10.8, "rev-vdW-DF2": 11.1, "RPBE": null, "ωB97M-V on a cluster": 10.9}, "spread_in_decades": 0.4}, {"celsius": 400, "log10_per_second": {"r²SCAN+rVV10": 11.2, "CCSD(T) on a cluster": 11.5, "HSE06-D3(BJ)": 11.3, "rev-vdW-DF2": 11.5, "RPBE": null, "ωB97M-V on a cluster": 11.4}, "spread_in_decades": 0.3}]}]}, "notes": ["Where two minima follow each other on the path, the saddle between them wasn't located. They can differ in conformation or in bonding.", "The first search's path had its top at +2.06 eV from the reactants apart in r²SCAN+rVV10, and a saddle at which none of the step's bonds was clearly changing. So the search was repeated from another seed. That gave a path whose saddles and end reach +2.06 eV, and whose last energy, with any further reactions, is +1.67 eV. It was less sound or not clearly better, so this record gives the first. The first's last energy is +1.67 eV.", "HSE06-D3(BJ)'s exact exchange is on VASP's coarser grid (PRECFOCK = Fast). "], "states": {"about": "All of these are r²SCAN+rVV10's, unless a key names another method. An atom's number is its place in the cell, and a bonded neighbour is any atom within about 1.3 times the sum of the covalent radii, which at a saddle can be a mere contact. Energies count from the surface before the step, with any arriving gas far away. An imaginary wavenumber is from DFT's curvature along a direction that the optimiser's model gave, so its size is roughly a lower limit. Stiff vibrations are the harmonic ones above 1300 cm⁻¹, of the atoms around the reacting bonds alone. A slab's gap and edges are those of the whole thin slab at its k-points, surface states and underside included, so they aren't the material's own. Where a molecule has no bound empty level, its LUMO is a state of its box. The dipole is the whole cell's, and is positive where its positive end is on top. Bader's charges are from VASP's smooth valence density, in basins that critic2 found, and in tests lay up to 0.23 e from those of our DFT code (about 6% of Si's, and 10% of H's). ", "in_order": [{"state": "the surface before the step", "is": "a minimum", "lengths_Å": {"O81–Si69": 1.61}, "bonded_neighbours_Å": {"Si69": "O76 1.60, O125 1.61, O81 1.61, O60 1.62", "O81": "Si69 1.61, Si88 1.61"}, "bader_charges_e": {"Si69": 3.24, "O81": -1.61}, "gap_eV": {"r²SCAN+rVV10": 6.52, "HSE06-D3(BJ)": 7.71}, "band_edges_from_the_vacuum_eV": {"r²SCAN+rVV10": {"highest_filled": -8.78, "lowest_empty": -2.26}, "HSE06-D3(BJ)": {"highest_filled": -9.71, "lowest_empty": -2.0}}, "dipole_e_Å": -0.36}, {"state": "the arriving gas", "is": "a molecule of NH₃", "lengths_Å": {"H128–N127": 1.01}, "stiff_vibrations_per_cm": [1663, 1665, 3449, 3570, 3574], "bonded_neighbours_Å": {"N127": "H129 1.01, H128 1.01, H130 1.01", "H128": "N127 1.01"}, "bader_charges_e": {"N127": -1.23, "H128": 0.41}, "homo_lumo_gap_eV": {"r²SCAN+rVV10": 6.21, "HSE06-D3(BJ)": 6.75}}, {"state": "the path's start", "is": "a minimum", "energy_eV": -0.2, "lengths_Å": {"H128–O81": 3.27, "N127–Si69": 2.93, "H128–N127": 1.01, "O81–Si69": 1.61}}, {"state": "intermediate 1", "is": "a minimum", "energy_eV": -0.22, "lengths_Å": {"H128–O81": 2.64, "N127–Si69": 2.18, "H128–N127": 1.02, "O81–Si69": 1.63}, "stiff_vibrations_per_cm": [1648, 1649, 3429, 3553, 3557], "bonded_neighbours_Å": {"Si69": "O76 1.63, O81 1.63, O125 1.63, O60 1.70, N127 2.18", "O81": "Si88 1.61, Si69 1.63", "N127": "H129 1.02, H128 1.02, H130 1.02, Si69 2.18", "H128": "N127 1.02"}, "bader_charges_e": {"Si69": 3.24, "O81": -1.62, "N127": -1.3, "H128": 0.46, "sum over the atoms from the gas": 0.07}, "gap_eV": {"r²SCAN+rVV10": 6.23, "HSE06-D3(BJ)": 7.33}, "dipole_e_Å": 0.34}, {"state": "saddle 1", "is": "a saddle", "energy_eV": 2.06, "lengths_Å": {"H128–O81": 0.97, "N127–Si69": 1.76, "H128–N127": 2.22, "O81–Si69": 1.9}, "angles_deg": {"N127–H128–O81": 89, "Si69–O81–H128": 111, "H128–N127–Si69": 74, "O81–Si69–N127": 83}, "stiff_vibrations_per_cm": [1597, 3508, 3604, 3664], "bonded_neighbours_Å": {"Si69": "O76 1.64, O125 1.65, O60 1.75, O81 1.90, N127 1.76", "O81": "H128 0.97, Si88 1.69, Si69 1.90", "N127": "H129 1.01, H130 1.01, Si69 1.76", "H128": "O81 0.97"}, "bader_charges_e": {"Si69": 3.23, "O81": -1.52, "N127": -1.61, "H128": 0.69, "sum over the atoms from the gas": -0.06}, "gap_eV": {"r²SCAN+rVV10": 4.51, "HSE06-D3(BJ)": 5.56}, "dipole_e_Å": -0.06}, {"state": "intermediate 2", "is": "a minimum", "energy_eV": 2.0, "lengths_Å": {"H128–O81": 0.97, "N127–Si69": 1.71, "H128–N127": 2.61, "O81–Si69": 1.97}}, {"state": "intermediate 3", "is": "a minimum", "energy_eV": 1.8, "lengths_Å": {"H128–O81": 0.97, "N127–Si69": 1.82, "H128–N127": 2.5, "O81–Si69": 1.98}, "other_bonds_since_the_reactants": "Si88–N127 formed"}, {"state": "saddle 2", "is": "a saddle", "energy_eV": 2.05, "lengths_Å": {"H128–O81": 0.96, "N127–Si69": 1.78, "H128–N127": 3.03, "O81–Si69": 2.34}, "angles_deg": {"N127–H128–O81": 32, "Si69–O81–H128": 155, "H128–N127–Si69": 80, "O81–Si69–N127": 66}, "imaginary_wavenumber_per_cm": 629, "stiff_vibrations_per_cm": [1557, 3463, 3560, 3869], "bonded_neighbours_Å": {"Si69": "O76 1.60, O125 1.61, O60 1.61, N127 1.78", "O81": "H128 0.96, Si88 1.77", "N127": "H129 1.02, H130 1.02, Si69 1.78, Si88 1.92", "H128": "O81 0.96"}, "bader_charges_e": {"Si69": 3.21, "O81": -1.48, "N127": -1.69, "H128": 0.66, "sum over the atoms from the gas": -0.06}, "gap_eV": {"r²SCAN+rVV10": 5.53, "HSE06-D3(BJ)": 6.73}, "dipole_e_Å": 0.08, "other_bonds_since_the_reactants": "Si88–N127 formed"}, {"state": "the path's end", "is": "a minimum", "energy_eV": 1.67, "lengths_Å": {"H128–O81": 0.97, "N127–Si69": 1.77, "H128–N127": 3.24, "O81–Si69": 2.66}, "stiff_vibrations_per_cm": [1554, 3450, 3547, 3690], "bonded_neighbours_Å": {"Si69": "O76 1.60, O125 1.60, O60 1.61, N127 1.77", "O81": "H128 0.97, Si88 1.74", "N127": "H129 1.02, H130 1.02, Si69 1.77, Si88 1.92", "H128": "O81 0.97"}, "bader_charges_e": {"Si69": 3.21, "O81": -1.46, "N127": -1.74, "H128": 0.65, "sum over the atoms from the gas": -0.08}, "gap_eV": {"r²SCAN+rVV10": 5.61, "HSE06-D3(BJ)": 6.78}, "dipole_e_Å": -0.04, "other_bonds_since_the_reactants": "Si88–N127 formed"}]}, "structures": {"about": "Positions in Å of the reacting groups and the atoms that hold them, with the vacuum along +z. The slab is periodic in its plane, so two bonded atoms may be printed a cell apart. The minima and saddles are r²SCAN+rVV10's.", "the path's start": "O60 6.76 5.02 11.74; Si69 6.89 5.10 13.37; O76 7.97 6.26 13.66; O81 5.42 5.40 13.94; Si88 4.17 4.62 13.28; O125 7.41 3.64 13.83; N127 7.27 5.20 16.27; H128 6.94 6.02 16.77; H129 6.85 4.39 16.73; H130 8.27 5.14 16.44", "saddle 1": "O60 6.43 4.80 12.04; Si69 6.73 5.01 13.74; O76 7.86 6.19 13.59; O81 5.05 5.87 13.57; Si88 3.92 4.75 13.00; O125 7.39 3.51 13.85; N127 6.30 5.02 15.45; H128 4.77 6.26 14.41; H129 6.81 4.36 16.01; H130 6.28 5.91 15.93", "saddle 2": "O60 6.55 4.63 11.89; Si69 6.87 5.01 13.43; O76 7.85 6.25 13.66; O81 5.08 6.36 12.77; Si88 4.18 4.89 13.16; O125 7.57 3.67 14.00; N127 5.50 5.02 14.56; H128 4.63 7.20 12.65; H129 5.51 4.24 15.21; H130 5.38 5.91 15.02", "the path's end": "O60 6.51 4.77 11.85; Si69 6.86 5.03 13.39; O76 7.85 6.27 13.63; O81 4.78 6.53 12.68; Si88 4.12 4.97 13.08; O125 7.51 3.68 13.95; N127 5.45 5.21 14.44; H128 4.53 6.85 11.80; H129 5.40 4.50 15.17; H130 5.35 6.15 14.81"}, "notes_on_the_results": {"doubts": ["At saddle 1 none of the step's own bonds is clearly forming or breaking: each is either well beyond a bond's length or little changed by the unstable mode, in which H130 moves most. So it's either a very loose saddle or that of another motion on the way, such as a group's turning. Values that rest on it are this path's, and a better path may lie lower.", "The path cuts one of the face's top bridges. The Si–O bond beneath a top Si was only tried as a product, with no path to it."]}, "run_times": ["search for the step's paths with the learned potential PET-MAD and D3(BJ), 2 runs (130 atoms): 4,350 to 6,126 s each on 16 vCPUs (AMD EPYC).", "first guesses at the step's saddles with the learned potential PET-MAD and D3(BJ), 2 runs (130 atoms): 472 to 526 s each on 16 vCPUs (AMD EPYC).", "searches for saddles and their ends with a learned potential, and not DFT, 4 runs (130 atoms): 6 to 328 s each on one shared H100.", "relaxations with a learned potential, and not DFT, 3 runs (130 atoms): 23 to 37 s each on one shared H100.", "checks of the proposed structures with the learned potential PET-MAD and D3(BJ), 2 runs (130 atoms): 34 to 39 s each on 8 vCPUs (AMD EPYC, Intel Xeon).", "search for the lowest product with the learned potential PET-MAD and D3(BJ) (130 atoms): 459 s on 16 vCPUs (AMD EPYC).", "single points of a molecule or a capped cluster in HSE06-D3(BJ), ωB97M-V, r²SCAN+rVV10, in a triple-zeta basis, in PySCF, 2 runs (4 to 16 atoms): 7 to 134 s each on 8 vCPUs (Intel Xeon).", "CCSD(T) of a molecule or a capped cluster in a triple-zeta basis, with MP2 in a quadruple-zeta one, in PySCF, 5 runs (16 to 20 atoms): 765 to 2,111 s each on 16 vCPUs (AMD EPYC, Intel Xeon).", "CCSD(T) of a molecule or a capped cluster in a triple-zeta basis, with MP2 in a quadruple-zeta one, in PySCF (4 atoms): 7 s on 8 vCPUs (Intel Xeon).", "single points of a molecule or a capped cluster in HSE06-D3(BJ), ωB97M-V, r²SCAN+rVV10, in a triple-zeta basis, in PySCF, 4 runs (20 atoms): 131 to 193 s each on 16 vCPUs (AMD EPYC, Intel Xeon)."]}